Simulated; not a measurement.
{"material": "amorphous Hf₅₉Ta₄₁ oxide", "nominal_atomic_percent": {"Hf": 18.41, "O": 68.8, "Ta": 12.79}, "how_its_cells_were_made": "The learned potential PET-MAD-S 1.6 cooled 6 melts of about 97 atoms (starting temperature 4300 to 4500 K) at 94 to 99 K/ps, with its pressure corrected to DFT's, to 45% of their starting temperature, and then to 300 K in a few ps. VASP, in r²SCAN+rVV10 without spin, then relaxed each glass's atoms and volume at 0 K. Springs kept the hot anions from pairing. So fast a quench leaves more disorder than a real glass has, and the composition may really crystallise or unmix.", "cell": "Number 6 of 6. One cell's values scatter about the glass's.", "atoms_in_the_cell": {"Hf": 18, "O": 66, "Ta": 12}, "structure": {"method": "A learned potential's quench, last relaxed in r²SCAN+rVV10 by our DFT code.", "cubic_cell_side_angstrom": 10.829, "positions_angstrom": {"Hf": [[6.46, 2.65, 0.15], [9.35, 5.86, 1.4], [1.14, 7.61, 1.11], [5.08, 5.6, 10.24], [10.36, 1.43, 6.95], [4.33, 8.33, 1.5], [7.41, 9.47, 1.86], [8.29, 0.15, 4.82], [5.3, 9.55, 4.6], [5.19, 8.14, 8.1], [1.75, 7.48, 6.77], [10.38, 8.25, 4.24], [2.87, 0.16, 7.27], [3.21, 3.2, 10.46], [0.9, 9.47, 9.24], [6.7, 0.41, 7.81], [0.64, 2.67, 2.2], [10.54, 10.59, 1.88]], "O": [[1.32, 0.75, 2.85], [6.21, 6.59, 8.81], [9.0, 4.25, 4.45], [10.02, 5.01, 9.14], [8.32, 4.59, 7.18], [6.23, 2.24, 7.18], [2.66, 6.84, 5.07], [0.33, 9.38, 0.4], [5.73, 5.02, 6.4], [6.97, 4.4, 9.88], [1.53, 3.53, 9.41], [8.58, 0.23, 7.02], [1.32, 5.8, 7.68], [7.97, 7.5, 2.02], [9.67, 10.06, 9.12], [8.69, 10.56, 0.81], [5.04, 5.77, 3.81], [8.99, 8.98, 5.66], [0.53, 3.17, 6.57], [4.51, 8.38, 9.97], [0.03, 8.38, 7.68], [7.59, 4.87, 2.23], [5.37, 7.92, 5.81], [4.61, 1.53, 10.53], [10.44, 6.6, 5.44], [10.46, 7.08, 2.54], [7.59, 6.52, 4.56], [5.76, 8.24, 3.02], [2.54, 0.15, 9.42], [1.37, 7.53, 9.86], [9.61, 1.56, 2.71], [9.21, 9.66, 3.21], [3.46, 4.3, 5.78], [6.78, 10.48, 3.42], [2.28, 3.01, 1.27], [8.6, 6.56, 10.51], [0.89, 0.22, 7.61], [7.18, 1.05, 9.7], [8.57, 7.06, 7.59], [9.58, 2.06, 8.68], [2.57, 9.0, 7.81], [3.69, 9.71, 3.18], [7.77, 2.06, 4.52], [4.58, 3.96, 8.83], [3.8, 6.76, 7.41], [1.43, 3.41, 3.9], [8.52, 2.66, 0.37], [2.05, 1.08, 5.3], [9.98, 4.01, 2.08], [5.73, 9.9, 0.78], [3.04, 9.73, 0.71], [0.96, 9.14, 2.87], [3.41, 2.16, 7.07], [4.94, 3.95, 0.56], [0.02, 1.29, 0.45], [1.14, 9.07, 5.28], [3.05, 5.37, 10.26], [4.8, 10.44, 8.28], [7.08, 9.16, 8.13], [6.73, 2.35, 2.08], [6.39, 10.62, 5.86], [3.61, 10.11, 5.57], [10.17, 0.72, 5.13], [2.85, 7.17, 1.86], [5.53, 6.62, 1.11], [0.39, 5.78, 0.52]], "Ta": [[1.08, 5.35, 9.47], [2.12, 10.28, 4.09], [4.9, 3.5, 7.1], [8.99, 8.95, 7.58], [9.19, 1.21, 10.26], [4.2, 10.46, 10.29], [6.56, 6.36, 2.86], [4.36, 6.21, 5.56], [8.22, 5.58, 8.92], [8.32, 2.94, 2.96], [8.82, 5.59, 5.66], [2.03, 2.99, 5.57]]}}, "density": {"method": "The volume that VASP's r²SCAN+rVV10 gave after the learned potential's quench.", "known_error": "It was 4% from the measured density (root mean square) in 45 oxide glasses and dense films.", "g_per_cm3": 8.42}, "thermal_conductivity": {"method": "Calculated by the harmonic theory of Allen and Feldman, in r²SCAN+rVV10 without spin, by our plane-wave PAW DFT code. That relaxed the cell's atoms again at its volume, to 0.003 eV/Å, and found its force constants by perturbation theory, at 500 eV and Γ. They were interpolated to 4×4×4 wavevectors, with the long-ranged forces of the Born charges. A mode's diffusivity sums its couplings to the others by the heat flux, and we gave that sum's delta function a Gaussian's standard deviation of 1.2 meV, which is four spacings of the lower half of the modes. The modes have Bose–Einstein statistics, and the structure is frozen at every temperature. Anharmonicity, the long free paths of sound waves, any electrons' heat and a film's interfaces are left out.", "known_error": "It usually reads low, and it failed its check on films. For about 55 bulk oxide glasses at room temperature, it gave a median 0.8 of the measured value, and 0.65 to 1.1 for eight in ten. About a quarter of those were measured as diffusivities, which we multiplied by our own heat capacities. For 19 oxide and nitride films the median was 0.8 too, but that range was 0.5 to 1.6, and it predicted the changes between one laboratory's films no better than assuming none. In–Zn and In–Ga–Zn oxides read 0.45 to 0.75, and no oxide of Hf or Zr could be checked. Other temperatures are nearly unchecked, and the cold values can be much lower still, as Si₃N₄'s was at 100 K.", "at_300_k_w_per_m_k": 0.684, "along_x_y_and_z_at_300_k_w_per_m_k": [0.703, 0.634, 0.715], "by_temperature_w_per_m_k": {"100 K": 0.337, "150 K": 0.459, "200 K": 0.555, "250 K": 0.629, "300 K": 0.684, "400 K": 0.756, "500 K": 0.797, "600 K": 0.822}}, "dielectric_response": {"method": "Perturbation theory in r²SCAN+rVV10 by our DFT code, on a shifted 2×2×2 mesh, with the ions' part from the harmonic modes at Γ. One soft mode can dominate that part in a cell.", "known_error": "These weren't themselves checked against measurements. In 356 oxide cells both constants were a median 2% above those of a method in VASP, whose static constant erred by about 25% against measured oxides. That one was 1.6 to 1.8 times too high for five of nine films with much La or Zr, and only 0.4 to 0.6 of the four highest measured constants, those of Nb₂O₅, SrTa₂O₆, LaLuO₃ and a bismuth borate.", "electronic_dielectric_constant": 4.21, "static_dielectric_constant": 17.6, "mean_born_charges_e": {"Hf": 5.0, "O": -2.44, "Ta": 5.91}}, "run_times": ["r²SCAN+rVV10 relaxation, perturbation theory with a field and Allen–Feldman sums in our DFT code (96 atoms): 783 s on 16 vCPUs (AMD EPYC)."]}